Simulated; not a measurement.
{"series": "A free film of polar orthorhombic (Pca2₁) ZrO2 with (101) faces, 8 layers of cations thick, at its crystal's own lattice, with n × (HCl taken up) on each face of the cell", "what_changes": "the number n", "about": "These values are gathered from the members' own records, and the series may have further members that aren't given here. A pair of members is compared in the methods that have both. The methods disagree on it if two put it in opposite orders, each by more than any stated margin, and it's otherwise too close to tell if one is within that margin. Signs are counted likewise. A percentage is null where the mean size is within the margin. Agreement between methods doesn't show that they're right.", "quantities": [{"quantity": "the film's energy over the compound's usual crystal, against free HCl at 0 K, in meV per cation", "methods_and_checks": ["Single points, in VASP unless another code is named, on r²SCAN+rVV10 structures that the learned potential PET-MAD searched, at 0 K with static nuclei. One-shot HSE06 is HSE06's energy and levels on r²SCAN+rVV10's orbitals, without self-consistency. It hasn't been checked against measurements. A search with twice the effort, from another seed, found a lower form, by over 0.02 J/m², in 3 of 34 films with an ending or moved ions that keep their phase. The largest gain was 0.09 J/m², or 8% of their mean surface energy. The records give the forms so found, but a film with no such start may have missed as much."], "members": [{"member": "n = 1", "note": "A film that we count as having left this phase is 0.25 J/m² lower in r²SCAN+rVV10. Its faces have over 11 μC/cm² of uncancelled charge. Any faces with which it leaves its phase are passed over, so its faces needn't be those that it has at other thicknesses. The bare film that its change counts from is only metastable, 0.24 J/m² over one that has left the phase, in r²SCAN+rVV10.", "r²SCAN+rVV10": 331.5, "r²SCAN": 293.3, "PBEsol": 278.2, "LDA": 297.2, "one-shot HSE06": 275.0}, {"member": "n = 3", "note": "A film that we count as having left this phase is 0.19 J/m² lower in r²SCAN+rVV10. Its faces have over 11 μC/cm² of uncancelled charge. Any faces with which it leaves its phase are passed over, so its faces needn't be those that it has at other thicknesses. It lies on another cut of the crystal than the one that breaks the fewest bonds, on which it ended higher or left its phase. Its cut leaves part of a rumpled layer on each face, so each of its layers here joins parts of two. Like films may lie on either cut, and a difference between them can be mainly due to that. The bare film that its change counts from lies on another cut of the crystal, so that change includes rearranging the film from one cut to the other. The bare film that its change counts from is only metastable, 0.24 J/m² over one that has left the phase, in r²SCAN+rVV10.", "r²SCAN+rVV10": -12.2, "r²SCAN": 0.4, "PBEsol": 0.8, "LDA": -74.8, "one-shot HSE06": 29.2}], "agreement": {"margin": 3.0, "all methods": {"on_each_member's_sign": {"agree": 1, "disagree": 1}, "on_each_pair's_order": {"agree": 1, "disagree": 0}}, "r²SCAN against r²SCAN+rVV10": {"on_each_member's_sign": {"agree": 1, "disagree": 0, "too_close_to_tell": 1}, "on_each_pair's_order": {"agree": 1, "disagree": 0}, "mean_difference": -12.8, "mean_absolute_difference_as_percent_of_the_mean_size": 14.8, "mean_absolute_difference_in_changes_between_members_as_percent_of_their_mean_size": 14.8}, "PBEsol against r²SCAN+rVV10": {"on_each_member's_sign": {"agree": 1, "disagree": 0, "too_close_to_tell": 1}, "on_each_pair's_order": {"agree": 1, "disagree": 0}, "mean_difference": -20.2, "mean_absolute_difference_as_percent_of_the_mean_size": 19.3, "mean_absolute_difference_in_changes_between_members_as_percent_of_their_mean_size": 19.3}, "LDA against r²SCAN+rVV10": {"on_each_member's_sign": {"agree": 2, "disagree": 0}, "on_each_pair's_order": {"agree": 1, "disagree": 0}, "mean_difference": -48.5, "mean_absolute_difference_as_percent_of_the_mean_size": 28.2, "mean_absolute_difference_in_changes_between_members_as_percent_of_their_mean_size": 8.2}, "one-shot HSE06 against r²SCAN+rVV10": {"on_each_member's_sign": {"agree": 1, "disagree": 1}, "on_each_pair's_order": {"agree": 1, "disagree": 0}, "mean_difference": -7.55, "mean_absolute_difference_as_percent_of_the_mean_size": 28.5, "mean_absolute_difference_in_changes_between_members_as_percent_of_their_mean_size": 28.5}}}, {"quantity": "the film's gap, in eV", "methods_and_checks": ["Single points, in VASP unless another code is named, on r²SCAN+rVV10 structures that the learned potential PET-MAD searched, at 0 K with static nuclei. One-shot HSE06 is HSE06's energy and levels on r²SCAN+rVV10's orbitals, without self-consistency. The crystals' ionisation energies in HSE06, one-shot or self-consistent, against 9 from photoemission on oxides and GaN: 7% off on average (our mark is 10%), and 3 are too large in size; the changes between them are 71% off (mark 50%), and 24 of 27 go the right way. This missed our marks. A search with twice the effort, from another seed, found a lower form, by over 0.02 J/m², in 3 of 34 films with an ending or moved ions that keep their phase. The largest gain was 0.09 J/m², or 8% of their mean surface energy. The records give the forms so found, but a film with no such start may have missed as much. With hydrogen on the faces, the levels depend on which of several nearly tied arrangements is lowest. In 33 of our first 94 watered films with several forms, those within 0.1 eV of each other differed by over 0.5 eV in the vacuum's step, and by up to 1.9 eV, or 30% of an ionisation energy. One-shot gaps are wider than self-consistent ones by 10% in TiO2, 32% in CeO2, and within 5% of them in our other compounds that had both."], "members": [{"member": "n = 1", "note": "A film that we count as having left this phase is 0.25 J/m² lower in r²SCAN+rVV10. Its faces have over 11 μC/cm² of uncancelled charge. Any faces with which it leaves its phase are passed over, so its faces needn't be those that it has at other thicknesses. The bare film that its change counts from is only metastable, 0.24 J/m² over one that has left the phase, in r²SCAN+rVV10.", "r²SCAN+rVV10": 2.99, "one-shot HSE06": 4.2}, {"member": "n = 3", "note": "A film that we count as having left this phase is 0.19 J/m² lower in r²SCAN+rVV10. Its faces have over 11 μC/cm² of uncancelled charge. Any faces with which it leaves its phase are passed over, so its faces needn't be those that it has at other thicknesses. It lies on another cut of the crystal than the one that breaks the fewest bonds, on which it ended higher or left its phase. Its cut leaves part of a rumpled layer on each face, so each of its layers here joins parts of two. Like films may lie on either cut, and a difference between them can be mainly due to that. The bare film that its change counts from lies on another cut of the crystal, so that change includes rearranging the film from one cut to the other. The bare film that its change counts from is only metastable, 0.24 J/m² over one that has left the phase, in r²SCAN+rVV10.", "r²SCAN+rVV10": 3.03, "one-shot HSE06": 4.15}], "agreement": {"margin": 0.05, "one-shot HSE06 against r²SCAN+rVV10": {"on_each_member's_sign": {"agree": 2, "disagree": 0}, "on_each_pair's_order": {"agree": 0, "disagree": 0, "too_close_to_tell": 1}, "mean_difference": 1.17, "mean_absolute_difference_as_percent_of_the_mean_size": 38.7, "mean_absolute_difference_in_changes_between_members_as_percent_of_their_mean_size": null}}}, {"quantity": "the energy of the change from the bare film, against free HCl at 0 K, in eV for each (HCl taken up)", "methods_and_checks": ["Single points, in VASP unless another code is named, on r²SCAN+rVV10 structures that the learned potential PET-MAD searched, at 0 K with static nuclei. One-shot HSE06 is HSE06's energy and levels on r²SCAN+rVV10's orbitals, without self-consistency. It hasn't been checked against measurements. A search with twice the effort, from another seed, found a lower form, by over 0.02 J/m², in 3 of 34 films with an ending or moved ions that keep their phase. The largest gain was 0.09 J/m², or 8% of their mean surface energy. The records give the forms so found, but a film with no such start may have missed as much."], "members": [{"member": "n = 1", "note": "A film that we count as having left this phase is 0.25 J/m² lower in r²SCAN+rVV10. Its faces have over 11 μC/cm² of uncancelled charge. Any faces with which it leaves its phase are passed over, so its faces needn't be those that it has at other thicknesses. The bare film that its change counts from is only metastable, 0.24 J/m² over one that has left the phase, in r²SCAN+rVV10.", "r²SCAN+rVV10": -2.587, "r²SCAN": -2.454, "PBEsol": -2.321, "LDA": -2.625, "one-shot HSE06": -2.419}, {"member": "n = 3", "note": "A film that we count as having left this phase is 0.19 J/m² lower in r²SCAN+rVV10. Its faces have over 11 μC/cm² of uncancelled charge. Any faces with which it leaves its phase are passed over, so its faces needn't be those that it has at other thicknesses. It lies on another cut of the crystal than the one that breaks the fewest bonds, on which it ended higher or left its phase. Its cut leaves part of a rumpled layer on each face, so each of its layers here joins parts of two. Like films may lie on either cut, and a difference between them can be mainly due to that. The bare film that its change counts from lies on another cut of the crystal, so that change includes rearranging the film from one cut to the other. The bare film that its change counts from is only metastable, 0.24 J/m² over one that has left the phase, in r²SCAN+rVV10.", "r²SCAN+rVV10": -1.779, "r²SCAN": -1.599, "PBEsol": -1.513, "LDA": -1.867, "one-shot HSE06": -1.462}], "agreement": {"margin": 0.03, "all methods": {"on_each_member's_sign": {"agree": 2, "disagree": 0}, "on_each_pair's_order": {"agree": 1, "disagree": 0}}, "r²SCAN against r²SCAN+rVV10": {"on_each_member's_sign": {"agree": 2, "disagree": 0}, "on_each_pair's_order": {"agree": 1, "disagree": 0}, "mean_difference": 0.156, "mean_absolute_difference_as_percent_of_the_mean_size": 7.2, "mean_absolute_difference_in_changes_between_members_as_percent_of_their_mean_size": 5.8}, "PBEsol against r²SCAN+rVV10": {"on_each_member's_sign": {"agree": 2, "disagree": 0}, "on_each_pair's_order": {"agree": 1, "disagree": 0}, "mean_difference": 0.266, "mean_absolute_difference_as_percent_of_the_mean_size": 12.2, "mean_absolute_difference_in_changes_between_members_as_percent_of_their_mean_size": 0.0}, "LDA against r²SCAN+rVV10": {"on_each_member's_sign": {"agree": 2, "disagree": 0}, "on_each_pair's_order": {"agree": 1, "disagree": 0}, "mean_difference": -0.063, "mean_absolute_difference_as_percent_of_the_mean_size": 2.9, "mean_absolute_difference_in_changes_between_members_as_percent_of_their_mean_size": 6.2}, "one-shot HSE06 against r²SCAN+rVV10": {"on_each_member's_sign": {"agree": 2, "disagree": 0}, "on_each_pair's_order": {"agree": 1, "disagree": 0}, "mean_difference": 0.243, "mean_absolute_difference_as_percent_of_the_mean_size": 11.1, "mean_absolute_difference_in_changes_between_members_as_percent_of_their_mean_size": 18.4}}}, {"quantity": "the vacuum's level beside the polarisation's negative face, over that beside its positive one, in eV", "methods_and_checks": ["Single points, in VASP unless another code is named, on r²SCAN+rVV10 structures that the learned potential PET-MAD searched, at 0 K with static nuclei. One-shot HSE06 is HSE06's energy and levels on r²SCAN+rVV10's orbitals, without self-consistency. It hasn't been checked against measurements. A search with twice the effort, from another seed, found a lower form, by over 0.02 J/m², in 3 of 34 films with an ending or moved ions that keep their phase. The largest gain was 0.09 J/m², or 8% of their mean surface energy. The records give the forms so found, but a film with no such start may have missed as much. With hydrogen on the faces, the levels depend on which of several nearly tied arrangements is lowest. In 33 of our first 94 watered films with several forms, those within 0.1 eV of each other differed by over 0.5 eV in the vacuum's step, and by up to 1.9 eV, or 30% of an ionisation energy."], "members": [{"member": "n = 1", "note": "A film that we count as having left this phase is 0.25 J/m² lower in r²SCAN+rVV10. Its faces have over 11 μC/cm² of uncancelled charge. Any faces with which it leaves its phase are passed over, so its faces needn't be those that it has at other thicknesses. The bare film that its change counts from is only metastable, 0.24 J/m² over one that has left the phase, in r²SCAN+rVV10.", "r²SCAN+rVV10": 1.55, "r²SCAN": 1.56, "PBEsol": 1.4, "LDA": 1.4}, {"member": "n = 3", "note": "A film that we count as having left this phase is 0.19 J/m² lower in r²SCAN+rVV10. Its faces have over 11 μC/cm² of uncancelled charge. Any faces with which it leaves its phase are passed over, so its faces needn't be those that it has at other thicknesses. It lies on another cut of the crystal than the one that breaks the fewest bonds, on which it ended higher or left its phase. Its cut leaves part of a rumpled layer on each face, so each of its layers here joins parts of two. Like films may lie on either cut, and a difference between them can be mainly due to that. The bare film that its change counts from lies on another cut of the crystal, so that change includes rearranging the film from one cut to the other. The bare film that its change counts from is only metastable, 0.24 J/m² over one that has left the phase, in r²SCAN+rVV10.", "r²SCAN+rVV10": 0.89, "r²SCAN": 0.89, "PBEsol": 0.79, "LDA": 0.79}], "agreement": {"margin": 0.05, "all methods": {"on_each_member's_sign": {"agree": 2, "disagree": 0}, "on_each_pair's_order": {"agree": 1, "disagree": 0}}, "r²SCAN against r²SCAN+rVV10": {"on_each_member's_sign": {"agree": 2, "disagree": 0}, "on_each_pair's_order": {"agree": 1, "disagree": 0}, "mean_difference": 0.005, "mean_absolute_difference_as_percent_of_the_mean_size": 0.4, "mean_absolute_difference_in_changes_between_members_as_percent_of_their_mean_size": 1.5}, "PBEsol against r²SCAN+rVV10": {"on_each_member's_sign": {"agree": 2, "disagree": 0}, "on_each_pair's_order": {"agree": 1, "disagree": 0}, "mean_difference": -0.125, "mean_absolute_difference_as_percent_of_the_mean_size": 10.2, "mean_absolute_difference_in_changes_between_members_as_percent_of_their_mean_size": 7.6}, "LDA against r²SCAN+rVV10": {"on_each_member's_sign": {"agree": 2, "disagree": 0}, "on_each_pair's_order": {"agree": 1, "disagree": 0}, "mean_difference": -0.125, "mean_absolute_difference_as_percent_of_the_mean_size": 10.2, "mean_absolute_difference_in_changes_between_members_as_percent_of_their_mean_size": 7.6}}}, {"quantity": "the polar shift in the film's middle, as a percentage of the crystal's", "methods_and_checks": ["Single points, in VASP unless another code is named, on r²SCAN+rVV10 structures that the learned potential PET-MAD searched, at 0 K with static nuclei. One-shot HSE06 is HSE06's energy and levels on r²SCAN+rVV10's orbitals, without self-consistency. It hasn't been checked against measurements. A search with twice the effort, from another seed, found a lower form, by over 0.02 J/m², in 3 of 34 films with an ending or moved ions that keep their phase. The largest gain was 0.09 J/m², or 8% of their mean surface energy. The records give the forms so found, but a film with no such start may have missed as much. With hydrogen on the faces, the levels depend on which of several nearly tied arrangements is lowest. In 33 of our first 94 watered films with several forms, those within 0.1 eV of each other differed by over 0.5 eV in the vacuum's step, and by up to 1.9 eV, or 30% of an ionisation energy."], "members": [{"member": "n = 1", "note": "A film that we count as having left this phase is 0.25 J/m² lower in r²SCAN+rVV10. Its faces have over 11 μC/cm² of uncancelled charge. Any faces with which it leaves its phase are passed over, so its faces needn't be those that it has at other thicknesses. The bare film that its change counts from is only metastable, 0.24 J/m² over one that has left the phase, in r²SCAN+rVV10.", "r²SCAN+rVV10": 48.0}, {"member": "n = 3", "note": "A film that we count as having left this phase is 0.19 J/m² lower in r²SCAN+rVV10. Its faces have over 11 μC/cm² of uncancelled charge. Any faces with which it leaves its phase are passed over, so its faces needn't be those that it has at other thicknesses. It lies on another cut of the crystal than the one that breaks the fewest bonds, on which it ended higher or left its phase. Its cut leaves part of a rumpled layer on each face, so each of its layers here joins parts of two. Like films may lie on either cut, and a difference between them can be mainly due to that. The bare film that its change counts from lies on another cut of the crystal, so that change includes rearranging the film from one cut to the other. The bare film that its change counts from is only metastable, 0.24 J/m² over one that has left the phase, in r²SCAN+rVV10.", "r²SCAN+rVV10": 36.0}]}]}